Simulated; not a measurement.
{"formula": "La3SbAsN", "space_group": "P2_1/m", "property": "relaxed structure and formation energy", "method": {"name": "r²SCAN+rVV10", "program": "dft"}, "notes": ["A learned potential took the relaxation's first steps, and DFT finished it. No distortion of lower symmetry was looked for, except any that an order of spins or orbitals brings, so the crystal may be unstable against one.", "The values with spin–orbit coupling rest on a further run, with no atom moved. All the others leave it out.", "The hull is built from a list of measured and predicted phases of these elements, in the same method. Most of those were relaxed by a learned potential and then loosely by DFT, which in a few left the potential's cell as it was.", "A label such as La1 counts that element's sites, in the structure's order.", "Our list of phases has no other structure of this formula, so none was compared."], "caution": "Some of these results are doubtful; see the notes after them.", "structure": {"cell": {"a": 9.137, "b": 4.368, "c": 9.599, "beta": 101.66}, "sites": [["La", "2e", 0.0781, 0.25, 0.3401], ["La", "2e", 0.3393, 0.25, 0.9833], ["La", "2e", 0.6041, 0.25, 0.3369], ["Sb", "2e", 0.6834, 0.25, 0.7225], ["As", "2e", 0.153, 0.25, 0.6534], ["N", "2e", 0.5862, 0.25, 0.1014]], "relaxed_in": "r²SCAN+rVV10", "before_relaxation": {"source": "a calculated one from the Alexandria database", "space_group": "P2_1/m", "cell": {"a": 9.212, "b": 4.365, "c": 9.679, "beta": 101.13}, "sites": [["La", "2e", 0.0822, 0.25, 0.3446], ["La", "2e", 0.341, 0.25, 0.9848], ["La", "2e", 0.6061, 0.25, 0.3351], ["Sb", "2e", 0.6799, 0.25, 0.7192], ["As", "2e", 0.1505, 0.25, 0.6565], ["N", "2e", 0.5854, 0.25, 0.1003]]}}, "values": {"formation_energy_eV_per_atom": -1.57, "energy_above_hull_meV_per_atom": 114, "cohesive_energy_eV_per_atom": 5.46, "band_gap_eV": 0.09, "gap_is_direct": false, "least_direct_gap_eV": 0.11, "density_g_per_cm3": 5.55, "volume_Å3_per_atom": 31.27, "magnetic_order": "none", "formation_energy_with_spin_orbit_eV_per_atom": -1.573, "band_gap_with_spin_orbit_eV": 0.07, "least_direct_gap_with_spin_orbit_eV": 0.07, "dimensions_of_bonding": 3, "is_polar": false, "nearest_neighbours_Å": {"La–N": 2.23, "La–As": 2.95, "La–Sb": 3.23}, "neighbours": {"La1": "3 As (1 at 2.95 and 2 at 3.05 Å) and 2 Sb at 3.23 Å [LaAs₃, with angles of 90 and 92°]", "La2": "3 N (1 at 2.31 and 2 at 2.47 Å), 1 As at 3.28 Å, 2 Sb at 3.61 Å and 5 La (2 at 3.62, 1 at 3.75 and 2 at 3.89 Å)", "La3": "1 N at 2.23 Å, 2 As at 3.10 Å, 3 Sb (2 at 3.38 and 1 at 3.63 Å) and 3 La (1 at 3.75 and 2 at 3.89 Å)", "Sb": "7 La at 3.23 to 3.63 Å", "As": "6 La at 2.95 to 3.28 Å [AsLa₆ octahedron, uneven bonds, angles 75 to 102°]", "N": "4 La (1 at 2.23, 1 at 2.31 and 2 at 2.47 Å)"}, "lowest_mixture_of_other_formulas": [{"formula": "La2SbN", "space_group": "P4/nmm", "share_of_atoms": 0.667, "formation_energy_eV_per_atom": -1.608, "structure_is_by_analogy": true}, {"formula": "LaAs", "space_group": "Fm-3m", "share_of_atoms": 0.333, "formation_energy_eV_per_atom": -1.834, "structure_is_from": "the Materials Project"}], "energy_above_that_mixture_meV_per_atom": 114}, "notes_on_the_results": {"notes": ["With a gap as narrow as this crystal's, r²SCAN+rVV10 can put the wrong valley lowest, as it does in Ge.", "Through its 3 As, La1 shares edges with 3 La, and corners with 9 La (La–As–La 92 to 177°). Through its 1 As and 3 N, La2 shares edges with 4 La, and corners with 6 La (La–N/As–La 102 to 163°). Through its 2 As and 1 N, La3 shares edges with 3 La, and corners with 7 La (La–N/As–La 90 to 177°). That count leaves out Sb.", "The formation energy is relative to double hcp La, rhombohedral Sb, grey As and N₂ molecules.", "No lower state came from starting with parallel spins.", "The band gap is indirect, from Γ to the zone-boundary point k = (0, 0, 0.5). The least direct gap lies at a point near k = (0.01, 0, −0.3). Here k is in the reciprocal axes of the conventional cell.", "Spin–orbit coupling changes the gap by at most a third, and on average narrows the direct gaps by under a third of the least one, so the bands are taken not to be inverted by it.", "In r²SCAN+rVV10, a gap as narrow as this crystal's is often half the real one, or less."], "on_the_method": {"known_error": "On compounds with a large volume per atom in our tests, it missed measured formation enthalpies by 0.06 eV per atom and volumes by 1.7% on average. Its competing phases and elements may have used any of our builds. Put on one zero, their energies agreed within 0.13 meV per atom in nine of ten, but about one magnetic run in fifty ended in another state."}}, "run_times": {"relaxation_and_ground_state": ["The learned potential PET-MAD, first guess at the structure, which DFT may not use (12 atoms): 18 s on 4 vCPUs (AMD EPYC).", "r²SCAN+rVV10 single point, 2 runs (12 atoms): 18 s (24 k-points, spin-polarised) and 18 s (72 k-points) on 4 vCPUs (AMD EPYC).", "r²SCAN+rVV10 single point, 4 runs (12 atoms): from 8 s (90 k-points, light settings) to 17 s (252 k-points) on 16 vCPUs (AMD EPYC), summing to 50 s.", "r²SCAN+rVV10 relaxation (12 atoms, 100 k-points, 7 steps): 24 s on 16 vCPUs (AMD EPYC).", "r²SCAN+rVV10 single point with band energies, 4 runs (12 atoms, 140 k-points): from 12 s (bands at 10 k-points) to 24 s (bands at 185 k-points) on 16 vCPUs (AMD EPYC), summing to 66 s.", "r²SCAN+rVV10+SOC single point with band energies, 2 runs (12 atoms, 72 k-points): 29 s (with a search for the band edges over many further k-points) and 33 s (bands at 15 k-points) on 16 vCPUs (AMD EPYC).", "Together these used 57 vCPU-minutes."]}}